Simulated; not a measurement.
{"formula": "Y8RuAu2", "space_group": "C2/m", "property": "plasma frequency and Fermi velocity", "method": {"name": "r²SCAN", "program": "The DFT code and BoltzTraP2 26.3.1", "known_error": "In our tests on 28 metals, its plasma frequencies missed the measured ones by 13% in the median and were mostly too high, most of all in the magnets Fe and FeSn, at 1.7 and 2.6 times the measured."}, "notes": ["BoltzTraP2 interpolated the bands from 1527 irreducible k-points. The sums over the Fermi surface are at 300 K, without spin–orbit coupling. The plasma frequency is Drude's, unscreened. All electrons are taken to have one mean free path λ, which isn't calculated. Correlations that make electrons heavier are left out.", "These are the figures of the magnetic order that is given, and can change much with that order."], "caution": "The crystal's structure or ground state is in some doubt; see the notes after the results.", "structure": {"cell": {"a": 17.429, "b": 5.161, "c": 6.818, "beta": 107.22}, "sites": [["Y", "4i", 0.0902, 0, 0.4341], ["Y", "4i", 0.1616, 0, 0.9656], ["Y", "4i", 0.3004, 0, 0.6909], ["Y", "4i", 0.4697, 0, 0.2054], ["Ru", "2a", 0, 0, 0], ["Au", "4i", 0.3139, 0, 0.2842]], "relaxed_in": "r²SCAN", "starting_structure": "a calculated one from the Alexandria database"}, "values": {"plasma_frequency_eV": 1.82, "rms_fermi_velocity_1e5_m_per_s": 2.3, "resistivity_times_mean_free_path_1e-16_ohm_m2": 35.7, "lowest_plasma_frequency_eV": 1.62, "highest_plasma_frequency_eV": 1.98, "resistivity_times_mean_free_path_along_best_axis_1e-16_ohm_m2": 30.1, "resistivity_times_mean_free_path_along_worst_axis_1e-16_ohm_m2": 45.0, "spin_polarisation_of_current_percent": 14}, "ground_state": {"method": "r²SCAN", "program": "dft", "energy_above_hull_meV_per_atom": 43, "magnetic_order": "ferromagnetic", "kind_of_order_is_decided_in_this_method": false}, "notes_on_the_results": {"notes": ["The plasma frequency is 1.98 eV along b, 1.84 at 15° from the normal to the bc plane and 1.62 at 15° from c, with a root mean square of 1.82.", "The resistivity times λ is 30.1 × 10⁻¹⁶ Ω m² along b, 35.1 at 16° from the normal to the bc plane and 45.0 at 16° from c, with a harmonic mean of 35.7.", "The mean plasma frequency is 1.37 eV for the majority spin and 1.19 eV for the minority spin, which add in squares. In these sums the two spins have 0.39 and 0.25 states per eV and atom, with root-mean-square velocities of 2.23 and 2.39 × 10⁵ m/s. With one relaxation time, the current's spin polarisation is 14%, in favour of the majority spin.", "The remaining notes are on the crystal's structure and ground state.", "The magnetic order is undecided, since a rougher run with opposed spins, which are slight within the atomic spheres, ended near or below parallel spins and wasn't followed up. DFT often gives a metal weak moments that the real one lacks, so this one's may not be real."]}, "run_times": {"this_property": ["r²SCAN single point with band energies, 9 runs (11 atoms, 320 k-points, spin-polarised): from 47 s (bands at 213 k-points) to 88 s (bands at 509 k-points) on 16 vCPUs (AMD EPYC), summing to 11 min.", "BoltzTraP2, band interpolation and Boltzmann transport, 4 runs (11 atoms, 14 bands): from 4 s (69 irreducible k-points) to 15 s (1,527 irreducible k-points) on 4 vCPUs (AMD EPYC), summing to 27 s.", "Together these used 2.9 vCPU-hours."]}}